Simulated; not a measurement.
{"material": "Al₀.₂₅Ga₀.₇₅N/In₀.₁₈₇₅Ga₀.₈₁₂₅N on GaN(0001)", "family": "junctions of wurtzite nitrides and oxides", "design": {"substrate": "GaN", "face": "0001", "first": "Al0.25Ga0.75N", "second": "In0.1875Ga0.8125N"}, "junction": "Al₀.₂₅Ga₀.₇₅N/In₀.₁₈₇₅Ga₀.₈₁₂₅N on GaN(0001)", "substrate": "GaN", "face": "0001", "method": "VASP 6.6.1, with our DFT code for larger cells. Each layer is strained to the substrate's lattice and relaxed in r²SCAN+rVV10. Its band edges are HSE06's, plus the shift that spin–orbit coupling gives the valence edge in r²SCAN. In the second layer, the runs without and with the coupling were repeated with a tighter solver, and the shift is from those. A superlattice of the two, relaxed in r²SCAN, lines them up. An alloy's conduction edge is the centre of its lowest unfolded valley. For the second layer, our DFT code then relaxed the small cell and several random ones of 256 atoms in r²SCAN+rVV10, under the same strain, and calculated their levels in HSE06. The random cells' mean edges take the place of the small cell's. They are lined up with that cell by the mean potential at their atoms. The two programs' energies are matched at the small cell's highest filled and lowest empty levels, and our DFT code's unfolded weights are scaled to match VASP's in the small cell. The superlattice, the spin–orbit shift and the structures that are shown are the small cell's.", "check_against_measurements": {"summary": "Against ten measured wurtzite junctions, all with GaN or ZnO as one side, changes in the barrier for holes were worse than predicting none. That comes from ScAlN on GaN, which missed a second-hand value (Jin et al., 2020, as quoted by Lonergan et al., 2026) by 0.79 eV. Our DFT code gives the same barrier within 0.01, and the cause is unchecked. Scandium was left out of these rules after that was seen. The other nine missed by 0.07 on average, where their measured barriers average only 0.11 and none is over 0.25, so they miss the bar too. Of four barriers for electrons, two came out at about half the measured value, and one at over twice it. Larger barriers are unchecked, and the gaps weren't scored.", "properties": {"barrier for electrons": {"bar": "missed, with only four measured junctions against the six needed, which were 0.18 eV off on barriers that average 0.33", "least_change_taken_as_resolved": "0.35 eV"}, "barrier for holes": {"bar": "missed, with an error in a change of 0.25 eV, or 0.09 without one junction with scandium, where predicting no change has 0.17 and the bar is half of that", "least_change_taken_as_resolved": "0.35 eV"}}, "failed": {"barrier for holes, counting one junction with scandium, which was then left out of the family": "an error in a change of 0.25 eV, against a bar of 0.09 and 0.17 for predicting no change"}}, "limits": "The atoms are at rest and the interfaces abrupt. Each layer is taken as coherent and uniform, whether or not it could be grown so. This method's gaps are mostly too small, by up to about 0.3 eV in cubic III–V compounds, 0.5 in cubic II–VI ones and 0.9 in ZnO, so it can close a narrow gap that is really open. On this polar face the layers' polarisation gives them fields. The barriers are the steps at the interfaces, without those. In the second layer, the small cell lines indium up in a chain, which tends to lift and split its top valence levels. That is why the edges are from larger cells. The splitting and the structures that are shown, the superlattice's too, have the chain, and aren't the random alloy's. The random cells' standard errors are only from the scatter between them, and their edges aren't known to have converged with their size. The alloy of the first layer has only its small cell. An alloy's small cell can split its top valence bands without any strain, which lifts its valence edge. The small cell also mixes the valleys, so the conduction edge can lie 0.3 eV or more above the cell's lowest level, and is then uncertain by about 0.1. The line-up is the mean over two cuts of the alloy's cell, of which the first is shown. The check against measurements was made without the larger cells or the tighter solver, so it doesn't test those steps.", "definition": "A barrier is the step in energy that a carrier meets in passing from the first layer into the second, as the mean of the superlattice's two interfaces. For electrons it is the second layer's conduction edge less the first's, and for holes the first layer's valence edge less the second's.", "barriers_eV": {"HSE06": {"electrons": -0.791, "holes": -0.377}, "HSE06 with spin–orbit coupling": {"electrons": -0.791, "holes": -0.374}}, "alignment_as_calculated": "of type I, with both carriers in the second layer", "fields_along_0001_in_the_superlattices_layers_MV_per_cm": [3.5, -2.8], "first_layer": {"material": "Al0.25Ga0.75N", "cell": "one special quasirandom structure of 32 atoms", "unstrained_a_by_Vegards_law_A": 3.162, "mean_strain_in_plane_percent": 0.63, "strain_along_growth_axis_percent": -0.18, "mean_tensile_stress_in_plane_GPa": 3.1, "mean_bond_lengths_A": {"Al–N": 1.901, "Ga–N": 1.952}, "band_gap_eV": {"HSE06": 3.684, "HSE06 with spin–orbit coupling": 3.683}, "HSE06_valleys_above_conduction_edge_eV": {"Γ": [0.0], "U": [1.89, 1.89, 1.88], "K": [2.65], "M": [2.69, 2.66, 2.66]}, "r2SCAN_splitting_of_top_two_valence_bands_by_strain_and_the_cells_low_symmetry_eV": 0.035, "structure_before_relaxing": {"cell_A": [[6.364, 0.0, 0.0], [-3.182, 5.511, 0.0], [0.0, 0.0, 10.217]], "symbols": ["Al", "N", "Ga", "N", "Ga", "N", "Ga", "N", "Ga", "N", "Al", "N", "Ga", "N", "Ga", "N", "Ga", "N", "Ga", "N", "Al", "N", "Ga", "N", "Ga", "N", "Ga", "N", "Al", "N", "Ga", "N"], "positions_A": [[0.0, 1.837, 1.277], [0.0, 1.837, 3.193], [1.591, 0.919, 3.831], [1.591, 0.919, 0.639], [0.0, 1.837, 6.386], [0.0, 1.837, 8.302], [1.591, 0.919, 8.94], [1.591, 0.919, 5.747], [-1.591, 4.593, 1.277], [-1.591, 4.593, 3.193], [0.0, 3.674, 3.831], [0.0, 3.674, 0.639], [-1.591, 4.593, 6.386], [-1.591, 4.593, 8.302], [0.0, 3.674, 8.94], [0.0, 3.674, 5.747], [3.182, 1.837, 1.277], [3.182, 1.837, 3.193], [4.773, 0.919, 3.831], [4.773, 0.919, 0.639], [3.182, 1.837, 6.386], [3.182, 1.837, 8.302], [4.773, 0.919, 8.94], [4.773, 0.919, 5.747], [1.591, 4.593, 1.277], [1.591, 4.593, 3.193], [3.182, 3.674, 3.831], [3.182, 3.674, 0.639], [1.591, 4.593, 6.386], [1.591, 4.593, 8.302], [3.182, 3.674, 8.94], [3.182, 3.674, 5.747]]}, "structure_after_relaxing": {"cell_A": [[6.364, 0.0, 0.0], [-3.182, 5.511, 0.0], [0.0, 0.0, 10.238]], "symbols": ["Al", "N", "Ga", "N", "Ga", "N", "Ga", "N", "Ga", "N", "Al", "N", "Ga", "N", "Ga", "N", "Ga", "N", "Ga", "N", "Al", "N", "Ga", "N", "Ga", "N", "Ga", "N", "Al", "N", "Ga", "N"], "positions_A": [[-0.002, 1.839, 1.278], [-0.004, 1.877, 3.183], [1.586, 0.923, 3.83], [1.555, 0.938, 0.673], [0.0, 1.843, 6.38], [-0.0, 1.839, 8.323], [1.593, 0.923, 8.95], [1.625, 0.94, 5.781], [-1.59, 4.59, 1.278], [-1.56, 4.571, 3.239], [0.001, 3.669, 3.828], [0.002, 3.634, 0.667], [-1.582, 4.59, 6.378], [-1.586, 4.593, 8.329], [0.007, 3.675, 8.951], [0.037, 3.692, 5.725], [3.183, 1.837, 1.269], [3.184, 1.839, 3.212], [4.776, 0.92, 3.839], [4.809, 0.936, 0.664], [3.184, 1.836, 6.385], [3.182, 1.833, 8.281], [4.771, 0.915, 8.94], [4.74, 0.9, 5.8], [1.589, 4.593, 1.28], [1.558, 4.574, 3.233], [3.179, 3.674, 3.85], [3.179, 3.676, 0.641], [1.586, 4.591, 6.372], [1.585, 4.593, 8.271], [3.175, 3.673, 8.927], [3.148, 3.654, 5.81]]}}, "second_layer": {"material": "In0.1875Ga0.8125N", "cell": "one special quasirandom structure of 32 atoms, and 6 random cells of 256 for its edges", "unstrained_a_by_Vegards_law_A": 3.25, "mean_strain_in_plane_percent": -2.09, "strain_along_growth_axis_percent": 1.33, "mean_tensile_stress_in_plane_GPa": -8.6, "mean_bond_lengths_A": {"Ga–N": 1.942, "In–N": 2.092}, "band_gap_eV": {"HSE06": 2.516, "HSE06 with spin–orbit coupling": 2.517}, "standard_errors_of_the_random_cells_mean_eV": {"valence_edge": 0.007, "conduction_edge": 0.005, "gap": 0.012}, "small_cells_HSE06_valleys_above_its_own_conduction_edge_eV": {"Γ": [0.0], "U": [2.42, 2.39, 2.42], "K": [3.28], "M": [3.66, 3.71, 3.66]}, "small_cells_r2SCAN_splitting_of_top_two_valence_bands_by_strain_and_its_low_symmetry_eV": 0.085, "small_cells_own_highest_level_above_the_valence_edge_eV": 0.098, "structure_before_relaxing": {"cell_A": [[6.364, 0.0, 0.0], [-3.182, 5.511, 0.0], [0.0, 0.0, 10.697]], "symbols": ["In", "N", "Ga", "N", "Ga", "N", "Ga", "N", "Ga", "N", "Ga", "N", "Ga", "N", "Ga", "N", "In", "N", "Ga", "N", "Ga", "N", "Ga", "N", "Ga", "N", "In", "N", "Ga", "N", "Ga", "N"], "positions_A": [[0.0, 1.837, 1.337], [0.0, 1.837, 3.343], [1.591, 0.919, 4.011], [1.591, 0.919, 0.669], [0.0, 1.837, 6.686], [0.0, 1.837, 8.691], [1.591, 0.919, 9.36], [1.591, 0.919, 6.017], [-1.591, 4.593, 1.337], [-1.591, 4.593, 3.343], [0.0, 3.674, 4.011], [0.0, 3.674, 0.669], [-1.591, 4.593, 6.686], [-1.591, 4.593, 8.691], [0.0, 3.674, 9.36], [0.0, 3.674, 6.017], [3.182, 1.837, 1.337], [3.182, 1.837, 3.343], [4.773, 0.919, 4.011], [4.773, 0.919, 0.669], [3.182, 1.837, 6.686], [3.182, 1.837, 8.691], [4.773, 0.919, 9.36], [4.773, 0.919, 6.017], [1.591, 4.593, 1.337], [1.591, 4.593, 3.343], [3.182, 3.674, 4.011], [3.182, 3.674, 0.669], [1.591, 4.593, 6.686], [1.591, 4.593, 8.691], [3.182, 3.674, 9.36], [3.182, 3.674, 6.017]]}, "structure_after_relaxing": {"cell_A": [[6.364, 0.0, 0.0], [-3.182, 5.511, 0.0], [0.0, 0.0, 10.703]], "symbols": ["In", "N", "Ga", "N", "Ga", "N", "Ga", "N", "Ga", "N", "Ga", "N", "Ga", "N", "Ga", "N", "In", "N", "Ga", "N", "Ga", "N", "Ga", "N", "Ga", "N", "In", "N", "Ga", "N", "Ga", "N"], "positions_A": [[0.0, 1.831, 1.398], [0.0, 1.836, 3.53], [1.601, 0.894, 4.103], [1.576, 0.82, 0.508], [0.0, 1.843, 6.684], [0.0, 1.848, 8.648], [1.583, 0.909, 9.303], [1.594, 0.901, 6.061], [-1.578, 4.608, 1.277], [-1.497, 4.659, 3.253], [-0.0, 3.713, 4.037], [0.0, 3.76, 0.583], [-1.575, 4.587, 6.746], [-1.583, 4.582, 8.679], [-0.0, 3.677, 9.344], [-0.0, 3.688, 6.012], [3.182, 1.819, 1.348], [3.182, 1.734, 3.46], [4.763, 0.894, 4.103], [4.788, 0.82, 0.508], [3.182, 1.821, 6.741], [3.182, 1.839, 8.692], [4.781, 0.909, 9.303], [4.77, 0.901, 6.061], [1.578, 4.608, 1.277], [1.497, 4.659, 3.253], [3.182, 3.716, 4.077], [3.182, 3.776, 0.601], [1.575, 4.587, 6.746], [1.583, 4.582, 8.679], [3.182, 3.687, 9.339], [3.182, 3.674, 6.189]]}}, "superlattice_before_relaxing": {"cell_A": [[6.364, 0.0, 0.0], [-3.182, 5.511, 0.0], [0.0, 0.0, 31.411]], "symbols": ["Al", "N", "Ga", "N", "Ga", "N", "Ga", "N", "Ga", "N", "Al", "N", "Ga", "N", "Ga", "N", "Ga", "N", "Ga", "N", "Al", "N", "Ga", "N", "Ga", "N", "Ga", "N", "Al", "N", "Ga", "N", "Al", "N", "Ga", "N", "Ga", "N", "Al", "N", "Ga", "N", "Ga", "N", "Ga", "N", "Ga", "N", "In", "N", "Ga", "N", "Ga", "N", "Ga", "N", "Ga", "N", "Ga", "N", "Ga", "N", "Ga", "N", "In", "N", "Ga", "N", "Ga", "N", "Ga", "N", "Ga", "N", "In", "N", "Ga", "N", "Ga", "N", "In", "N", "Ga", "N", "Ga", "N", "Ga", "N", "In", "N", "Ga", "N", "Ga", "N", "In", "N"], "positions_A": [[-0.002, 1.839, 1.278], [-0.004, 1.877, 3.183], [1.586, 0.923, 3.83], [1.555, 0.938, 0.673], [0.0, 1.843, 6.38], [-0.0, 1.839, 8.323], [1.593, 0.923, 8.95], [1.625, 0.94, 5.781], [-1.59, 4.59, 1.278], [-1.56, 4.571, 3.239], [0.001, 3.669, 3.828], [0.002, 3.634, 0.667], [-1.582, 4.59, 6.378], [-1.586, 4.593, 8.329], [0.007, 3.675, 8.951], [0.037, 3.692, 5.725], [3.183, 1.837, 1.269], [3.184, 1.839, 3.212], [4.776, 0.92, 3.839], [4.809, 0.936, 0.664], [3.184, 1.836, 6.385], [3.182, 1.833, 8.281], [4.771, 0.915, 8.94], [4.74, 0.9, 5.8], [1.589, 4.593, 1.28], [1.558, 4.574, 3.233], [3.179, 3.674, 3.85], [3.179, 3.676, 0.641], [1.586, 4.591, 6.372], [1.585, 4.593, 8.271], [3.175, 3.673, 8.927], [3.148, 3.654, 5.81], [-0.002, 1.839, 11.515], [-0.004, 1.877, 13.421], [1.586, 0.923, 14.068], [1.555, 0.938, 10.91], [-1.59, 4.59, 11.516], [-1.56, 4.571, 13.477], [0.001, 3.669, 14.066], [0.002, 3.634, 10.905], [3.183, 1.837, 11.507], [3.184, 1.839, 13.45], [4.776, 0.92, 14.077], [4.809, 0.936, 10.902], [1.589, 4.593, 11.518], [1.558, 4.574, 13.471], [3.179, 3.674, 14.088], [3.179, 3.676, 10.879], [0.0, 1.831, 16.755], [0.0, 1.836, 18.887], [1.601, 0.894, 19.46], [1.576, 0.82, 15.865], [0.0, 1.843, 22.041], [0.0, 1.848, 24.005], [1.583, 0.909, 24.66], [1.594, 0.901, 21.418], [-1.578, 4.608, 16.634], [-1.497, 4.659, 18.61], [-0.0, 3.713, 19.394], [0.0, 3.76, 15.94], [-1.575, 4.587, 22.103], [-1.583, 4.582, 24.035], [-0.0, 3.677, 24.701], [0.0, 3.688, 21.369], [3.182, 1.819, 16.704], [3.182, 1.734, 18.816], [4.763, 0.894, 19.46], [4.788, 0.82, 15.865], [3.182, 1.821, 22.097], [3.182, 1.839, 24.049], [4.781, 0.909, 24.66], [4.77, 0.901, 21.418], [1.578, 4.608, 16.634], [1.497, 4.659, 18.61], [3.182, 3.716, 19.434], [3.182, 3.776, 15.958], [1.575, 4.587, 22.103], [1.583, 4.582, 24.035], [3.182, 3.687, 24.696], [3.182, 3.674, 21.546], [0.0, 1.831, 27.457], [0.0, 1.836, 29.589], [1.601, 0.894, 30.163], [1.576, 0.82, 26.567], [-1.578, 4.608, 27.336], [-1.497, 4.659, 29.313], [-0.0, 3.713, 30.096], [0.0, 3.76, 26.643], [3.182, 1.819, 27.407], [3.182, 1.734, 29.519], [4.763, 0.894, 30.163], [4.788, 0.82, 26.567], [1.578, 4.608, 27.336], [1.497, 4.659, 29.313], [3.182, 3.716, 30.137], [3.182, 3.776, 26.661]]}, "superlattice_after_relaxing": {"cell_A": [[6.364, 0.0, 0.0], [-3.182, 5.511, 0.0], [0.0, 0.0, 31.411]], "symbols": ["Al", "N", "Ga", "N", "Ga", "N", "Ga", "N", "Ga", "N", "Al", "N", "Ga", "N", "Ga", "N", "Ga", "N", "Ga", "N", "Al", "N", "Ga", "N", "Ga", "N", "Ga", "N", "Al", "N", "Ga", "N", "Al", "N", "Ga", "N", "Ga", "N", "Al", "N", "Ga", "N", "Ga", "N", "Ga", "N", "Ga", "N", "In", "N", "Ga", "N", "Ga", "N", "Ga", "N", "Ga", "N", "Ga", "N", "Ga", "N", "Ga", "N", "In", "N", "Ga", "N", "Ga", "N", "Ga", "N", "Ga", "N", "In", "N", "Ga", "N", "Ga", "N", "In", "N", "Ga", "N", "Ga", "N", "Ga", "N", "In", "N", "Ga", "N", "Ga", "N", "In", "N"], "positions_A": [[-0.001, 1.84, 1.263], [-0.003, 1.882, 3.172], [1.583, 0.926, 3.847], [1.555, 0.918, 0.672], [0.001, 1.842, 6.39], [0.001, 1.84, 8.319], [1.596, 0.926, 8.946], [1.624, 0.943, 5.784], [-1.572, 4.59, 1.332], [-1.55, 4.572, 3.272], [0.003, 3.664, 3.854], [-0.001, 3.645, 0.628], [-1.583, 4.591, 6.38], [-1.585, 4.597, 8.318], [0.009, 3.678, 8.938], [0.038, 3.688, 5.735], [3.183, 1.816, 1.296], [3.184, 1.829, 3.229], [4.78, 0.923, 3.856], [4.809, 0.919, 0.668], [3.185, 1.837, 6.386], [3.183, 1.835, 8.271], [4.77, 0.917, 8.936], [4.742, 0.902, 5.803], [1.571, 4.592, 1.327], [1.548, 4.575, 3.262], [3.178, 3.67, 3.858], [3.182, 3.68, 0.787], [1.587, 4.592, 6.374], [1.587, 4.597, 8.26], [3.176, 3.674, 8.916], [3.148, 3.653, 5.809], [-0.0, 1.848, 11.495], [-0.001, 1.892, 13.387], [1.579, 0.914, 14.019], [1.557, 0.943, 10.895], [-1.589, 4.589, 11.49], [-1.559, 4.567, 13.429], [-0.001, 3.683, 14.041], [0.003, 3.638, 10.876], [3.183, 1.846, 11.501], [3.183, 1.854, 13.442], [4.785, 0.914, 14.022], [4.808, 0.94, 10.888], [1.589, 4.59, 11.496], [1.559, 4.568, 13.433], [3.182, 3.698, 14.077], [3.18, 3.678, 10.854], [0.0, 1.849, 16.782], [-0.001, 1.836, 18.914], [1.6, 0.893, 19.476], [1.574, 0.821, 15.924], [-0.001, 1.84, 22.046], [-0.001, 1.845, 24.008], [1.583, 0.905, 24.647], [1.592, 0.898, 21.433], [-1.567, 4.606, 16.668], [-1.491, 4.656, 18.642], [-0.001, 3.71, 19.42], [-0.001, 3.765, 15.929], [-1.577, 4.585, 22.106], [-1.584, 4.58, 24.036], [-0.001, 3.676, 24.687], [-0.001, 3.685, 21.39], [3.181, 1.819, 16.743], [3.181, 1.734, 18.852], [4.762, 0.893, 19.475], [4.79, 0.821, 15.926], [3.181, 1.82, 22.097], [3.181, 1.836, 24.049], [4.779, 0.905, 24.647], [4.77, 0.898, 21.432], [1.566, 4.606, 16.668], [1.49, 4.656, 18.642], [3.181, 3.719, 19.445], [3.182, 3.782, 16.03], [1.575, 4.585, 22.106], [1.583, 4.58, 24.037], [3.181, 3.684, 24.684], [3.181, 3.673, 21.557], [-0.001, 1.831, 27.422], [0.0, 1.836, 29.549], [1.595, 0.894, 30.123], [1.577, 0.817, 26.554], [-1.578, 4.606, 27.313], [-1.493, 4.659, 29.288], [-0.001, 3.708, 30.062], [-0.001, 3.761, 26.627], [3.181, 1.816, 27.382], [3.181, 1.731, 29.497], [4.768, 0.894, 30.121], [4.785, 0.816, 26.554], [1.576, 4.606, 27.313], [1.493, 4.659, 29.288], [3.182, 3.718, 30.088], [3.181, 3.774, 26.651]]}, "run_times": ["r²SCAN+rVV10 relaxation of the 32-atom cell in our DFT code (32 atoms): 26 s on 16 vCPUs (AMD EPYC).", "HSE06 levels of the 32-atom cell in our DFT code (32 atoms): 38 s on 16 vCPUs (AMD EPYC).", "r²SCAN+rVV10 relaxation of a random cell of 256 atoms in our DFT code, 6 runs (256 atoms): 182 to 248 s each on 32 vCPUs (AMD EPYC, Intel Xeon).", "HSE06 levels of a random cell of 256 atoms in our DFT code, 6 runs (256 atoms): 16 to 20 s each on one H200."]}